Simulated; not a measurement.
{"formula": "Ca2AlTiO5", "space_group": "Cc", "property": "magnetic ground state among collinear orders", "method": {"name": "r²SCAN+U (U = 1.4 eV on Ti)", "program": "dft", "known_error": "On oxides and halides with a U in our tests, it told rightly whether a magnet has a net moment or is an antiferromagnet in 158 of 184, missed measured ordered moments by 0.3 μB on average, and gave an order to 10 of 11 that really have none. Its competing phases and elements may have used any of our builds. Put on one zero, their energies agreed within 0.13 meV per atom in nine of ten, but about one magnetic run in fifty ended in another state."}, "notes": ["The moments are spins alone, and a site's is that within a sphere whose radius is about 0.4 of its atom's shortest bond.", "A U can give moments to a compound with one d electron that really has none, as it does the metal SrVO₃, and VO₂, whose ions really pair.", "With a U, an order of the d orbitals can distort a crystal far more than it really does."], "caution": "Some of these results are doubtful; see the notes after them.", "values": {"magnetic_order": "ferromagnetic", "kind_of_order_is_decided_in_this_method": false, "net_moment_μB_per_formula_unit": 1.0, "magnetisation_T": 0.1, "site_moments_μB": {"Ti": 0.67}, "list_of_orders": [{"order": "parallel spins", "energy_meV_per_magnetic_atom": 0}, {"order": "spins opposed in none of the Ti–Ti pairs at 3.92 Å, none at 3.94 Å and all at 7.23 Å", "energy_meV_per_magnetic_atom": 0.0}, {"order": "spins opposed in 1/4 of the Ti–Ti pairs at 3.92 Å, 1/4 at 3.94 Å and none at 7.23 Å", "energy_meV_per_magnetic_atom": 3.8}, {"order": "spins opposed in none of the Ti–Ti pairs at 3.92 Å, all at 3.94 Å and half at 7.23 Å", "energy_meV_per_magnetic_atom": 7.1}, {"order": "spins opposed in all of the Ti–Ti pairs at 3.92 Å, all at 3.94 Å and none at 7.23 Å", "energy_meV_per_magnetic_atom": 13.5}]}, "structure": {"cell": {"a": 15.404, "b": 5.653, "c": 5.456, "beta": 110.07}, "sites": [["Ca", "4a", 0, 0.2209, 0], ["Ca", "4a", 0.2263, 0.2754, 0.1593], ["Al", "4a", 0.3606, 0.1781, 0.7855], ["Ti", "4a", 0.1122, 0.2511, 0.5827], ["O", "4a", 0.0934, 0.4577, 0.8444], ["O", "4a", 0.1308, 0.0429, 0.3212], ["O", "4a", 0.2598, 0.332, 0.7597], ["O", "4a", 0.359, 0.0871, 0.4656], ["O", "4a", 0.4654, 0.3267, 0.9189]], "relaxed_in": "r²SCAN+U (U = 1.4 eV on Ti)", "starting_structure": "a calculated one from the Materials Project"}, "ground_state": {"method": "r²SCAN+U", "program": "dft", "energy_above_hull_meV_per_atom": 13}, "notes_on_the_results": {"notes": ["By their coarse meshes of k-points, the list's energies can be several meV off.", "The crystal's relaxation began in space group Ima2 with 18 atoms in the primitive cell, and didn't keep that symmetry.", "The magnetic order is undecided, since the lowest states are too close to rank with confidence. One of them has opposed spins and no net moment, and the values are for another. The pairs that O bridges at over 140° are Ti–O–Ti at 3.92 Å (157°) and 3.94 Å (157°).", "This is the lowest state found from 11 collinear starts. The list's distances and energies, per Ti, are from rougher runs with fewer k-points, on the structure relaxed from parallel spins. With the full k-points, and relaxed only where that promised a gain, the best other state lies within 0.1 meV per Ti of it. The list leaves out further states, from +7.2 up.", "The electrons with a U may settle in several states, and this is the lowest that a search found in this cell. The orbitals with a U have less symmetry than the starting structure, and the atoms were free to follow. A run that starts from free atoms' orbitals, with high parallel spins, ends instead in a metal. That lies 17 meV per atom above the lowest state that a search of the orbitals finds, with both on a starting guess that a learned potential had relaxed and DFT hadn't."]}}